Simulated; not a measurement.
{"formula": "Na2GaAlTe4", "space_group": "I-4", "property": "spin–orbit splittings at the band edges", "method": {"name": "r²SCAN with spin–orbit coupling", "program": "dft", "known_error": "In our tests on 11 semiconductors with no atom heavier than tellurium, r²SCAN's split-off energies were typically 5% under the measured ones (in Carrier and Wei, arXiv:cond-mat/0403409), while its gaps are usually too narrow, and its spin splittings have had only one test against measurement (Sakano et al., arXiv:1205.3005)."}, "notes": ["The bands, and so the gap, were made self-consistent with spin–orbit coupling, with no atom moved.", "Coordinates of k are in the reciprocal axes of the conventional cell.", "The remaining notes are on the crystal's structure and ground state.", "The gap in r²SCAN+rVV10 is typically 20 to 30% too narrow, by our tests.", "With spin–orbit coupling a gap in r²SCAN+rVV10 is usually too narrow, so it needn't be nearer the real one than the gap without."], "caution": "Some of these results are doubtful; see the notes after them.", "structure": {"cell": {"a": 7.18, "c": 10.204}, "sites": [["Na", "2a", 0, 0, 0], ["Na", "2c", 0, 0.5, 0.25], ["Ga", "2b", 0, 0, 0.5], ["Al", "2d", 0, 0.5, 0.75], ["Te", "8g", 0.196, 0.2487, 0.627]], "relaxed_in": "r²SCAN+rVV10", "starting_structure": "a calculated one from the Alexandria database"}, "values": {"r²SCAN_gap_without_the_coupling_eV": 2.1, "r²SCAN_gap_with_the_coupling_eV": 1.96, "valence_top_at": "near k = (0.02, 0.02, 0)", "conduction_bottom_at": "zone-boundary point k = (0, 0, 1)", "valence_spin_splitting_meV": 15, "valence_spin_splitting_coefficient_α_eV_Å": 0.29, "conduction_spin_splitting_meV": 0, "conduction_spin_splitting_coefficient_α_eV_Å": "under 0.05"}, "ground_state": {"method": "r²SCAN+rVV10", "program": "dft", "energy_above_hull_meV_per_atom": 15, "magnetic_order": "none"}, "notes_on_the_results": {"notes": ["Without the coupling, the valence edge at Γ has three levels within 547 meV. With it, the second pair of levels there lies 434 meV lower than the first, and the third 1.14 eV lower. The closest fit to one threefold level has a split-off energy of 829 meV. That doesn't count as a value, since levels so far apart may be unrelated, and fit by chance.", "Without the coupling, the conduction edge isn't a threefold level that lies clear of the other bands, so it gets no split-off energy.", "Spins at the valence edge: the band's two branches lie 15 meV apart. The edge lies 0.026 Å⁻¹ from Γ, where time reversal makes them meet, and 3.1 meV higher than the band there. Near Γ they part by 2αk, with a linear coefficient α of 0.29 eV Å across [0 0 1] and next to nothing along it. The spins turn the opposite way to k as k goes round the point, in Dresselhaus's pattern. Their component along any one axis makes up at most 50% of their squared length, with each direction of k weighted by its splitting squared. Rashba's pattern makes up 0% of the spins' squared length, with the same weights.", "Spins at the conduction edge: the band's two branches lie within 1 meV of each other. Near the zone-boundary point k = (0, 0, 1) they have no splitting that is linear in k, or one with a coefficient under 0.05 eV Å. The fit gives about 0.022, which is too small to be resolved here."]}, "run_times": {"this_property": ["r²SCAN single point, 2 runs (8 atoms): 8 s (4×4×4 k-mesh) and 20 s (144 k-points) on 4 vCPUs (Intel Xeon).", "r²SCAN single point with band energies, 2 runs (8 atoms, 4×4×4 k-mesh): 8 s (bands at 6 k-points) and 19 s (bands at 53 k-points) on 4 vCPUs (Intel Xeon).", "r²SCAN+SOC single point with band energies (8 atoms, 4×4×4 k-mesh, with a search for the band edges over many further k-points): 29 s on 16 vCPUs (Intel Xeon).", "Together these used 11 vCPU-minutes."]}}